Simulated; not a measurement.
{"formula": "RbPdPu2S4", "space_group": "Cmcm", "property": "relaxed structure and formation energy", "method": {"name": "r²SCAN", "program": "dft", "known_error": "On compounds of Pa to Cm in our tests, with or without rVV10, it missed over 50 measured formation enthalpies by 0.07 to 0.08 eV per atom and 147 volumes by 2.2% on average."}, "notes": ["A learned potential took the relaxation's first steps, and DFT finished it. No distortion of lower symmetry was looked for, except any that an order of spins or orbitals brings, so the crystal may be unstable against one.", "The values with spin–orbit coupling rest on a further run, with no atom moved and the spins started along c. All the others leave it out. With Pa to Cm we haven't tested the coupling's effect on the formation energy against measurement, and it can differ much between functionals and between programs.", "The hull is built from a list of measured and predicted phases of these elements, in the same method. Most of those were relaxed by a learned potential and then loosely by DFT, which in a few left the potential's cell as it was.", "In our tests the cohesive energies of 22 transition metals missed by 0.4 eV per atom on average, and a compound carries its elements' errors in proportion.", "In our tests the cohesive energies of Th to Cm missed by up to 1 eV per atom.", "The density takes Pu's mass number as 244.", "The states at the Fermi level are averaged over about 0.1 eV.", "A label such as S1 counts that element's sites, in the structure's order.", "Our list of phases has no other structure of this formula, so none was compared.", "A partly filled 5f shell has several states in r²SCAN, and a calculation can end in one that is up to 0.1 eV per atom above the lowest, with another gap and another ranking of the magnetic orders. In our tests, r²SCAN's volumes for metals with moments on plutonium ran from 6% too small to 10% too large.", "The moments on plutonium are the spins alone, without the orbital moment, which opposes the spin and is usually as large or larger. The real moments on plutonium, and their order, may be quite different, and in many such metals they vanish. With five 5f electrons plutonium's real moment is about 1 μB at most, and with six it is zero, so a larger spin here doesn't mean a larger real moment.", "Plutonium has no stable isotope, so this crystal is radioactive.", "DFT can miss strong correlation in the 5f bands of plutonium, so the real states at the Fermi level may be quite different.", "r²SCAN can give a metal moments that are too large, or that the real one lacks, and can choose the wrong order."], "caution": "Some of these results are doubtful; see the notes after them.", "structure": {"cell": {"a": 4.037, "b": 14.004, "c": 13.948}, "sites": [["Rb", "4c", 0, 0.1101, 0.25], ["Pd", "4c", 0, 0.8385, 0.25], ["Pu", "8f", 0, 0.3667, 0.0637], ["S", "4a", 0, 0, 0], ["S", "4c", 0, 0.4303, 0.25], ["S", "8f", 0, 0.2617, 0.6045]], "relaxed_in": "r²SCAN", "before_relaxation": {"source": "a calculated one from the Alexandria database", "space_group": "Cmcm", "cell": {"a": 4.051, "b": 13.726, "c": 13.895}, "sites": [["Rb", "4c", 0, 0.1087, 0.25], ["Pd", "4c", 0, 0.8327, 0.25], ["Pu", "8f", 0, 0.3668, 0.0635], ["S", "4a", 0, 0, 0], ["S", "4c", 0, 0.4276, 0.25], ["S", "8f", 0, 0.2603, 0.6015]]}}, "values": {"formation_energy_eV_per_atom": -1.707, "energy_above_hull_meV_per_atom": 26, "cohesive_energy_eV_per_atom": 4.6, "band_gap_eV": 0.0, "states_at_fermi_level_per_eV_per_atom": 0.57, "unenhanced_sommerfeld_coefficient_mJ_per_K2_per_mol_of_atoms": 1.35, "density_g_per_cm3": 6.81, "volume_Å3_per_atom": 24.65, "magnetic_order": "ferrimagnetic", "kind_of_order_is_decided_in_this_method": false, "net_moment_μB_per_formula_unit": 9.04, "formation_energy_with_spin_orbit_eV_per_atom": -1.69, "band_gap_with_spin_orbit_eV": 0.0, "states_at_fermi_level_with_spin_orbit_per_eV_per_atom": 0.78, "dimensions_of_bonding": 3, "is_polar": false, "nearest_neighbours_Å": {"Pd–S": 2.39, "Pu–S": 2.75, "Rb–S": 3.23}, "neighbours": {"Rb": "8 S (2 at 3.23, 4 at 3.38 and 2 at 3.81 Å) and 3 Pd (2 at 3.78 and 1 at 3.80 Å) [1 more S at 4.48 Å]", "Pd": "4 S (2 at 2.39 and 2 at 2.47 Å) and 4 Pu at 3.31 Å [PdS₄ tetrahedron, angles 108 to 115°]", "Pu": "6 S at 2.75 to 2.89 Å and 2 Pd at 3.31 Å [PuS₆ octahedron, angles 80 to 95°]", "S1": "4 Pu at 2.89 Å and 2 Rb at 3.81 Å", "S2": "2 Pd at 2.39 Å (115° apart), 2 Pu at 2.75 Å and 2 Rb at 3.23 Å", "S3": "1 Pd at 2.47 Å, 3 Pu (2 at 2.76 and 1 at 2.77 Å) and 2 Rb at 3.38 Å"}, "lowest_mixture_of_other_formulas": [{"formula": "RbPuS2", "space_group": "R-3m", "share_of_atoms": 0.5, "formation_energy_eV_per_atom": -1.969, "structure_is_by_analogy": true}, {"formula": "Pu2S3", "space_group": "Pnma", "share_of_atoms": 0.25, "formation_energy_eV_per_atom": -2.167, "structure_is_by_analogy": true}, {"formula": "Pd3PuS4", "space_group": "Pm-3n", "share_of_atoms": 0.2, "formation_energy_eV_per_atom": -1.032, "structure_is_from": "Alexandria"}, {"formula": "Pd", "share_of_atoms": 0.05}], "energy_above_that_mixture_meV_per_atom": 26}, "notes_on_the_results": {"notes": ["Through its 4 S, Pd shares edges with 4 Pu, and corners with 2 Pd (Pd–S–Pd 115°) and 2 Pu. Through its 6 S, Pu shares edges with 2 Pd and 5 Pu, and corners with 1 Pd and 3 Pu (Pu–S–Pu 142 to 180°). That count leaves out Rb.", "The formation energy is relative to bcc Rb, fcc Pd (ferromagnetic in r²SCAN, unlike the real metal; the moments lower that metal by about 10 meV per Pd atom), distorted δ-Pu (not its usual form, antiferromagnetic in r²SCAN, unlike the real metal) and orthorhombic S₈.", "The magnetic order is undecided, since the lowest states are too close to rank with confidence.", "Spin–orbit coupling's change in the states at the Fermi level is so large that it may come from a sharp peak in the density of states, and is then unreliable."]}, "run_times": {"relaxation_and_ground_state": ["The learned potential PET-OMat, first guess at the structure, which DFT may not use (16 atoms): 12 s on 4 vCPUs (Intel Xeon).", "r²SCAN single point (16 atoms, 24 k-points, spin-polarised): 57 s on 4 vCPUs (AMD EPYC).", "r²SCAN single point, 18 runs (spin-polarised): from 61 s (16 atoms, 80 k-points, light settings) to 15 min (16 atoms, 240 k-points) on 16 vCPUs, summing to 60 min.", "r²SCAN relaxation, 2 runs (spin-polarised): 7.4 min (32 atoms, 48 k-points, 6 steps) and 9.7 min (16 atoms, 96 k-points, 10 steps) on 16 vCPUs (Intel Xeon).", "r²SCAN single point with band energies, 2 runs (16 atoms, 240 k-points, spin-polarised): 9.4 min (bands at 130 k-points) and 10 min (bands at 15 k-points) on 16 vCPUs (Intel Xeon).", "r²SCAN single point with density of states (16 atoms, 80 k-points, 640-point k-mesh for the density of states, spin-polarised): 5.8 min on 16 vCPUs (Intel Xeon).", "r²SCAN+SOC single point with density of states (16 atoms, 80 k-points, 640-point k-mesh for the density of states): 19 min on 16 vCPUs (AMD EPYC).", "Together these used 32 vCPU-hours."]}}